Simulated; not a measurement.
{"property": "formation energy and charge levels of a defect in a 2D semiconductor or insulator", "host": "monolayer ZrS₂ (1T)", "formula": "ZrS2", "defect": "an adatom of Co", "symbol": "Co_ad", "series": ["Adatoms on monolayer ZrS₂, with what is put in changing", "Monolayers with Co as an adatom, with the host changing"], "method": "Plane-wave PAW DFT in our DFT code, on a free-standing monolayer that repeats only in its plane, with no symmetry and no vibrations. r²SCAN+rVV10 made 90 rough relaxations in a cell of 36 sites at one k-point, from different sites, remade bonds, random moves and net spins, and from the lowest neutral shapes among 120 relaxations in a learned potential. The search had no starts from the learned potential PET-MAD. In 3,051 other cases its starts gave a neutral form over 0.1 eV (4% of a typical gap) below the other first starts' in 1.0%, and such a form of another defect in 2.4%. That test covered only neutral states. r²SCAN+rVV10 relaxed the lowest few at each charge in the main cell of 108 sites at Γ, and HSE06, which has no dispersion here, relaxed the lowest few of those, and each charge's shape at the next. r²SCAN+rVV10 also tried HSE06's lowest. rev-vdW-DF2 relaxed only r²SCAN+rVV10's lowest, or failing that HSE06's. Each of these three functionals has its own lattice, which is held. Forces were brought under 0.025 eV/Å. The charges from −2 to +2 were tried. The screened hybrid is a single point on HSE06's structure. It is r²SCAN with a share of exact exchange that follows the sheet's calculated screening, from 9% at short range to 100% at long range. Spin–orbit coupling is only in the values that name it, which are single points with any moment along the normal. Each listed charge's lowest state in the main cell was tested by our DFT code's search for lower electronic states. A charged cell is corrected to a lone defect by our own form of the dielectric-slab correction (after Komsa and others, Phys. Rev. X 4, 031044), with r²SCAN+rVV10's static polarisabilities and the far atoms' potentials.", "lab_check_and_known_error": "This kind missed its lab check for levels, sites and ionisation energies, and passed it for the type of doping. The levels were measured by tunnelling in Mo and W dichalcogenides on substrates, while these sheets are free, and are themselves uncertain by 0.1 to 0.35 eV. With spin–orbit shifts added, HSE06's one-electron levels missed 21 measured depths by 0.30 eV on average (14% of the gap, against a mark of 10%), mostly by being shallower, and ordered 87% of clearly different pairs rightly. Its charge transition levels missed 12 by 0.29 eV (15%), the screened hybrid's by 0.27 (14%), and both ordered only 55% rightly. HSE06 had the measured type of doping in 24 of 26 cases, and the site, shape or spin in 10 of 14, some of them measured on thicker crystals, and two hosts' ionisation energies missed by 3% on average. Before doubtful measurements were set aside those were 25 of 29, 10 of 15 and, for three hosts, 6%. No formation energy was checked against a measurement. In r²SCAN+rVV10, and mostly in Mo and W dichalcogenides, a cell about twice as large moved formation energies and levels by 0.02 eV on average (under 1% of the mean energy or gap), though a shallow carrier's can move by 0.2. In that functional VASP repeated 49 formation energies to 0.02 eV on average (0.7% of their mean size), and 99 levels to under 0.01 eV (0.3% of the gap). In 59 cases from across this kind, a search with three times the starts found an HSE06 state that was over 0.1 eV lower (4% of a typical gap) at 10 of 195 charges, by up to 0.85 eV, though at none in a Mo or W dichalcogenide.", "definitions": "A defect counts as named while its guests stay near their sites and no other atom leaves its own by most of a bond. Other defects of the same atoms, such as swaps, weren't searched in full. Charge transition levels are thermodynamic, between the lowest shapes and spins found at each charge, and include the weakly screened energy of charging a sheet in vacuum. Of the band gaps, only the screened hybrid's and G₀W₀'s have that energy too, so a level just beyond another method's edge (a negative depth) can be inside a free sheet's gap. The screened hybrid's depths can be a few tenths of an eV too large, as its gap is mostly wider than G₀W₀'s and lacks spin–orbit coupling. A substrate or a dielectric would narrow the gap, and make donors and acceptors shallower. A carrier spreads over the cell if its mean weight on the outer half of the atoms is over 60% of that on all. A charge that is only such a carrier isn't counted, and a method that doesn't hold a charge has no value for its levels. A defect that is positive at mid-gap acts as a donor, and one that is negative as an acceptor, while a neutral one may still be a deep trap. There two charges are given where a level lies within 0.1 eV, and a neutral defect's spread carrier counts as given up. The screening length is 2π times the in-plane polarisability. One-electron levels are Kohn–Sham eigenvalues above that method's valence band, aligned by the far atoms with no charge correction. They're among the ten bands on either side of the last filled one, less those that spread over the cell. Without spin or spin–orbit coupling each holds two electrons. HSE06's solid reservoirs have r²SCAN+rVV10's cells, which are scaled to its own minimum unless they hold layers, chains or molecules. In a limit that is rich in one of the host's elements, the monolayer sets the other's, and no further compound is considered. A method in which the monolayer is unstable against its elements has no such limits. Heights count from the bent sheet, and nearest atoms are in Å from the defect's middle, with z along the normal. Moments are Hirshfeld's. A small v is a vacancy.", "notes": ["The functionals differ over magnetic metals, and HSE06 suits them least, so formation energies from metallic Co are less sure, though the levels don't rest on that. In HSE06, r²SCAN+rVV10 and rev-vdW-DF2 that metal has 2.0, 1.7 and 1.6 μB, and a cohesion of 3.2, 4.9 and 5.2 eV an atom.", "In r²SCAN+rVV10 neutral Co_ad is metastable, since the same atoms are lower as another defect, which is described at the end. No barrier between them was calculated, and no other neutral value is of that form.", "Co_ad(0) is counted, in r²SCAN+rVV10 and the runs that start from it, with a net spin of 1 μB.", "Co_ad(0) has a spin that may depend on the cell and its k-point, since carriers spread over the cell.", "At the charge -1, HSE06 didn't hold a further electron at the defect.", "At the charge -2, r²SCAN+rVV10 didn't hold a further electron at the defect."], "host_values": {"lattice_constants_Å": {"HSE06": [3.678], "r²SCAN+rVV10": [3.678], "rev-vdW-DF2": [3.664]}, "bonds_in_HSE06_Å": {"Zr–S": [2.56]}, "band_gap_eV": {"HSE06": 2.05, "screened hybrid": 2.86, "r²SCAN+rVV10": 1.54, "rev-vdW-DF2": 1.14, "r²SCAN+rVV10 with spin–orbit coupling": 1.49, "G₀W₀ from r²SCAN, on HSE06's structure": 2.77}, "valence_band_from_the_vacuum_eV": {"HSE06": -7.11, "screened hybrid": -7.51, "r²SCAN+rVV10": -6.8, "rev-vdW-DF2": -6.59, "r²SCAN+rVV10 with spin–orbit coupling": -6.76}, "static_screening_length_in_r²SCAN+rVV10_Å": 122.3, "carriers_trapped_by_the_perfect_sheet": {"about": "In the same cells and methods, the sheet with no defect was searched for a pair of holes or of electrons that traps itself, from joined atoms and broken bonds, and in HSE06 for a single carrier, from a few distortions. A positive depth means that they are lower trapped than in the band, and a negative one that the state is metastable. No barrier to trapping was calculated, and none of this was checked against a measurement.", "states": [{"carriers": "two holes", "structure_in_HSE06": "Of the host's atoms, these have drawn together: S–S from 3.68 to 2.08 Å. Of the host's atoms, these have drawn apart: S–Zr from 2.56 to 3.67 Å (×2). The sheet bends by 0.3 Å across the cell.", "transition": "(+2/0)", "above_the_valence_band_eV": {"HSE06": -0.04, "screened hybrid": 0.24, "r²SCAN+rVV10": -0.44}}]}, "formation_energy_eV_per_formula_unit": {"HSE06": -5.29, "r²SCAN+rVV10": -5.19, "rev-vdW-DF2": -4.7}}, "formation_energy_when_neutral_eV": {"caution": "Some of these results are doubtful; see the notes after them.", "from hcp Co": {"HSE06": 0.53, "r²SCAN+rVV10": 1.0, "rev-vdW-DF2": 0.86}, "notes_on_the_results": {"caution": ["A carrier spreads over the cell, so this value depends on the cell's size. In r²SCAN+rVV10 it moves by +0.01 eV from Γ to the zone's boundary. At the charge 0, r²SCAN+rVV10 has another shape or spin than HSE06, and rev-vdW-DF2 starts from that. At the charge 0 the same atoms were 0.1 eV lower as another defect, in r²SCAN+rVV10, which isn't counted."]}}, "energy_released_as_the_free_neutral_atom_joins_the_sheet_eV": {"HSE06": 2.71, "r²SCAN+rVV10": 3.89, "rev-vdW-DF2": 4.31}, "charge_with_the_Fermi_level_at_mid_gap": {"HSE06": "+1", "screened hybrid": "+1", "r²SCAN+rVV10": "+1", "rev-vdW-DF2": "+1 or 0"}, "charges_stable_within_the_gap": {"HSE06": [2, 1, 0], "screened hybrid": [2, 1, 0]}, "charge_transition_levels": [{"transition": "(+2/+1)", "from_the_vacuum_eV": {"HSE06": -6.71, "screened hybrid": -6.92, "r²SCAN+rVV10": -6.99, "rev-vdW-DF2": -6.96, "r²SCAN+rVV10 with spin–orbit coupling": -6.99}, "above_the_valence_band_eV": {"HSE06": 0.4, "screened hybrid": 0.58, "r²SCAN+rVV10": -0.19, "rev-vdW-DF2": -0.36, "r²SCAN+rVV10 with spin–orbit coupling": -0.23}, "below_the_conduction_band_eV": {"HSE06": 1.66, "screened hybrid": 2.27, "r²SCAN+rVV10": 1.73, "rev-vdW-DF2": 1.5, "r²SCAN+rVV10 with spin–orbit coupling": 1.73}}, {"transition": "(+1/0)", "caution": "Some of these results are doubtful; see the notes after them.", "from_the_vacuum_eV": {"HSE06": -5.32, "screened hybrid": -5.33, "r²SCAN+rVV10": -5.52, "rev-vdW-DF2": -5.98, "r²SCAN+rVV10 with spin–orbit coupling": -5.52}, "above_the_valence_band_eV": {"HSE06": 1.79, "screened hybrid": 2.18, "r²SCAN+rVV10": 1.28, "rev-vdW-DF2": 0.62, "r²SCAN+rVV10 with spin–orbit coupling": 1.24}, "below_the_conduction_band_eV": {"HSE06": 0.26, "screened hybrid": 0.68, "r²SCAN+rVV10": 0.25, "rev-vdW-DF2": 0.52, "r²SCAN+rVV10 with spin–orbit coupling": 0.25}, "notes_on_the_results": {"caution": ["A carrier spreads over the cell, so this is a shallow, band-like level whose depth is mostly set by the cell's size, above all in the screened hybrid. In r²SCAN+rVV10 it moves by -0.01 eV from Γ to the zone's boundary. At the charge 0, r²SCAN+rVV10 has another shape or spin than HSE06, and rev-vdW-DF2 starts from that. At the charge 0 the same atoms were 0.1 eV lower as another defect, in r²SCAN+rVV10, which isn't counted."]}}], "agreement_of_the_methods": "HSE06, r²SCAN+rVV10 and rev-vdW-DF2 agree on the sign of the formation energy from the elements, and span 0.47 eV, or 47% of the largest. HSE06, screened hybrid, r²SCAN+rVV10 and rev-vdW-DF2 agree on its charge at mid-gap, though a level lies close to there. From the vacuum, the 4 functionals' (+2/+1) levels span 0.28 eV, or 14% of HSE06's gap. From the vacuum, the 4 functionals' (+1/0) levels span 0.66 eV, or 32% of HSE06's gap.", "states": [{"charge": 2, "method": "HSE06", "net_spin_μB": 3, "structure": "One Co lies 0.96 Å beyond the sheet's outer plane of atoms, in line with a site of S on the sheet's far side along the normal, with 3 S at 2.26 Å and 3 Zr at 3.37 Å. The sheet bends by 0.2 Å across the cell.", "largest_moments_μB": ["Co 2.61", "S 0.08", "S 0.08", "S 0.08"], "Bader_charges_e": ["Co +1.06"], "one_electron_levels_in_the_gap_eV": {"HSE06": ["1.96: down, empty, 49% on Zr, 38% on S, 13% on Co"], "r²SCAN+rVV10 with spin–orbit coupling": ["1.13 (×2): empty", "1.16: empty"]}, "charge_correction_eV": 1.94, "nearest_atoms": ["Co 0.00 0.00 2.24", "S 1.79 1.03 1.31", "S 0.00 -2.06 1.31", "S -1.79 1.03 1.31", "Zr 1.91 -1.10 -0.32", "Zr -1.91 -1.10 -0.32", "Zr 0.00 2.20 -0.32", "S 0.00 0.00 -1.64"], "next_states_found": [{"higher_by_eV": {"HSE06": 0.07}, "net_spin_μB": 3, "structure": "One Co lies 1.08 Å beyond the sheet's outer plane of atoms, in line with a site of Zr along the normal, with 3 S at 2.27 Å and 1 Zr at 2.99 Å. The sheet bends by 0.3 Å across the cell."}]}, {"charge": 1, "method": "HSE06", "net_spin_μB": 2, "structure": "One Co lies 0.65 Å beyond the sheet's outer plane of atoms, in line with a site of S on the sheet's far side along the normal, with 3 S at 2.25 Å and 3 Zr at 3.00 Å.", "largest_moments_μB": ["Co 1.96"], "Bader_charges_e": ["Co +0.64"], "one_electron_levels_in_the_gap_eV": {"HSE06": ["0.02 (×2): down, filled, 77% on S, 16% on Co, 6% on Zr"], "r²SCAN+rVV10 with spin–orbit coupling": ["0.06 (×2): filled"]}, "charge_correction_eV": 0.49, "nearest_atoms": ["Co 0.00 0.00 2.08", "S 0.00 -2.17 1.48", "S 1.88 1.09 1.49", "S -1.88 1.09 1.48", "Zr 1.86 -1.07 -0.01", "Zr -1.86 -1.07 -0.02", "Zr 0.00 2.15 -0.01", "S 0.00 0.01 -1.42"]}, {"charge": 0, "method": "HSE06", "net_spin_μB": 3, "structure": "One Co lies 0.61 Å beyond the sheet's outer plane of atoms, in line with a site of S on the sheet's far side along the normal, with 3 S at 2.25 Å and 3 Zr at 2.97 Å.", "largest_moments_μB": ["Co 1.98", "Zr 0.06", "Zr 0.06", "Zr 0.06"], "Bader_charges_e": ["Co +0.61"], "electrons_spread_over_the_cell": 1, "one_electron_levels_in_the_gap_eV": {"HSE06": [], "r²SCAN+rVV10 with spin–orbit coupling": ["0.05: filled", "0.16: filled", "0.24: filled", "0.72: filled", "0.90: filled"]}, "nearest_atoms": ["Co 0.00 0.00 2.04", "S 0.00 -2.18 1.50", "S -1.89 1.09 1.50", "S 1.89 1.09 1.50", "Zr 1.85 -1.07 -0.01", "Zr 0.00 2.14 -0.01", "Zr -1.85 -1.07 -0.01", "S 0.00 0.00 -1.44"], "next_states_found": [{"higher_by_eV": {"HSE06": 0.09}, "net_spin_μB": 1, "structure": "One Co lies 0.55 Å beyond the sheet's outer plane of atoms, in line with a site of S on the sheet's far side along the normal, with 3 S at 2.22 (×2) and 2.24 Å and 3 Zr at 2.91 (×2) and 2.94 Å. Its moments are opposed (a broken-symmetry state), so this isn't a true gap between multiplets."}, {"higher_by_eV": {"HSE06": 0.19}, "net_spin_μB": 3, "structure": "One Co lies 0.93 Å beyond the sheet's outer plane of atoms, in line with a site of Zr along the normal, with 3 S at 2.29 Å and 1 Zr at 2.62 Å."}]}], "lowest_neutral_shapes_of_the_search": [{"method": "r²SCAN+rVV10, roughly, in the small cell", "above_the_lowest_eV": 0.0, "net_spin_μB": 1, "structure": "One Co lies 0.42 Å beyond the sheet's outer plane of atoms, in line with a site of S on the sheet's far side along the normal, with 3 S at 2.17 (×2) and 2.19 Å and 3 Zr at 2.83 (×2) and 2.85 Å."}, {"method": "r²SCAN+rVV10, roughly, in the small cell", "above_the_lowest_eV": 0.54, "net_spin_μB": 1, "structure": "One Co lies 0.62 Å beyond the sheet's outer plane of atoms, in line with a site of Zr along the normal, with 3 S at 2.18 and 2.21 (×2) Å and 1 Zr at 2.37 Å."}], "the_same_neutral_atoms_as_another_defect": {"lower_by_eV": {"r²SCAN+rVV10": 0.06}, "method": "r²SCAN+rVV10", "net_spin_μB": 1, "structure": "One Co lies 1.25 Å from the sheet's middle plane, in line with a site of S on the sheet's far side along the normal, with 4 S at 2.19 (×3) and 2.49 Å and 3 Zr at 2.64 Å."}, "run_times": ["r²SCAN+rVV10 single point in our DFT code (36 atoms): 11 s on 4 vCPUs (AMD EPYC).", "r²SCAN+rVV10 rough relaxations of the search, up to eight in turn, in our DFT code, 18 runs (37 atoms): 91 to 3,229 s each on 4 vCPUs (AMD EPYC 9755).", "relaxations with a learned potential, and not DFT (37 atoms): 9 s on one shared H100.", "r²SCAN+rVV10 single point in our DFT code, 5 runs (108 to 109 atoms): 44 to 571 s each on 16 vCPUs (AMD EPYC, AMD EPYC 9755).", "r²SCAN+rVV10 relaxation in our DFT code, 16 runs (109 atoms): 142 to 989 s each on 16 vCPUs (AMD EPYC 9755, Intel Xeon Platinum 8488C).", "HSE06 single point in our DFT code (108 atoms): 15 s on one H200.", "HSE06 relaxation in our DFT code, 13 runs (109 atoms): 14 to 37 s each on one H100.", "r²SCAN+rVV10 search for a lower electronic state in our DFT code, 4 runs (109 atoms): 691 to 1,249 s each on 16 vCPUs (AMD EPYC 9755).", "HSE06 search for a lower electronic state in our DFT code, 4 runs (109 atoms): 38 to 56 s each on one H100.", "screened hybrid single point in our DFT code (108 atoms): 37 s on one H200.", "screened hybrid single point with a search for a lower electronic state in our DFT code, 3 runs (109 atoms): 126 to 178 s each on one H100.", "rev-vdW-DF2 single point in our DFT code (108 atoms): 21 s on 16 vCPUs (AMD EPYC).", "rev-vdW-DF2 relaxation with a search for a lower electronic state in our DFT code, 3 runs (109 atoms): 418 to 651 s each on 16 vCPUs (AMD EPYC 9755).", "r²SCAN+rVV10 spin–orbit single point in our DFT code (108 atoms): 15 s on one H200.", "r²SCAN+rVV10 spin–orbit single point with a search for a lower electronic state in our DFT code, 3 runs (109 atoms): 38 to 112 s each on one H100."]}